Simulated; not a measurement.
{"formula": "KCuSe", "space_group": "P6_3/mmc", "property": "orbital make-up of the electronic states", "method": {"name": "r²SCAN, with Löwdin's projections of the states", "program": "our DFT code", "known_error": "In our tests on 61 crystals, our DFT code and VASP agreed within 0.05 eV on a centre and 1 point on a share nine times in ten, but another choice of orbitals often changes a share by 10 to 60% of itself, and typically moves a centre by 0.1 eV, or by 0.3 for an early metal's d and 0.7 for a metal's p."}, "notes": ["Our DFT code projects the states on free atoms' orbitals, made orthogonal by Löwdin's method, and our own script averages over energy, so counts and shares are approximate.", "A shell's centre is the mean energy of the middle 80% of its filled states, over all its element's atoms, and its marks are the means around their 10% and 90% points. Its count includes its share of the bonds, so a formally empty shell has one too.", "Energies are from the valence-band top, and states are counted down to −12 eV, or −17 for K 3p and Se 4p. A shell may have gaps between its marks, so its centre is a mean and needn't be a level. Weight in a distant band can pull a mark far out, and the centre too.", "The shares of the highest filled and the lowest empty state are means over any states that are degenerate with them. Those within 0.3 eV can differ, since a flatter band nearby can outweigh that state.", "These states are calculated without spin–orbit coupling, which would split Se 4p.", "The remaining notes are on the crystal's structure and ground state.", "A real form can lie above another if it is made at high pressure or temperature. DFT can also misrank two forms, as r²SCAN puts rutile above anatase, and hcp Co above bcc.", "r²SCAN puts Cu's and Ag's filled d levels too high, so such a compound's gap is typically 0.6 to 1.1 eV too narrow, and can close."], "caution": "Some of these results are doubtful; see the notes after them.", "structure": {"cell": {"a": 4.157, "c": 9.654}, "sites": [["K", "2a", 0, 0, 0], ["Cu", "2c", "1/3", "2/3", 0.25], ["Se", "2d", "1/3", "2/3", 0.75]], "relaxed_in": "r²SCAN", "starting_structure": "a measured one from the Crystallography Open Database"}, "values": {"filled_shells": {"K 3p": {"electrons_per_atom": 6.0, "centre_eV": -14.92, "lower_mark_eV": -15.1, "upper_mark_eV": -14.7}, "Cu 3d": {"electrons_per_atom": 9.8, "centre_eV": -2.41, "lower_mark_eV": -3.9, "upper_mark_eV": -1.5}, "Se 4p": {"electrons_per_atom": 5.1, "centre_eV": -3.59, "lower_mark_eV": -5.3, "upper_mark_eV": -1.3}}, "shares_within_0.3_eV_of_the_valence_band_top_percent": {"Se 4p": 49, "Cu 3d": 46, "the rest": 5}, "shares_within_0.3_eV_of_the_conduction_band_bottom_percent": {"Cu 3d": 8, "Se 4p": 8, "the rest": 84}, "shares_of_the_highest_filled_state_percent": {"Se 4p": 52, "Cu 3d": 45, "the rest": 3}, "shares_of_the_lowest_empty_state_percent": {"Cu 3d": 7, "the rest": 93}}, "ground_state": {"method": "r²SCAN", "program": "our DFT code", "energy_above_hull_meV_per_atom": 13, "magnetic_order": "none"}, "notes_on_the_results": {"notes": ["The highest energy at which K 3p holds most of the states is −14.77 eV, and the next band begins 0.70 eV above that.", "The rest of the states lies in shells that aren't named, such as most elements' outer s, or in no orbital, as between the atoms. At the conduction-band bottom it is so large that the named shells are a poor description. Most metals' empty p shells aren't projected on, so their neighbours' counts and shares take in part of that weight.", "The remaining notes are on the crystal's structure and ground state.", "Another structure of this formula, one from Alexandria in space group Cmcm, lies 8 meV per atom below the crystal."]}, "run_times": {"this_property": ["Our DFT code, r²SCAN single point with density of states (6 atoms, 192 k-points, 1,536-point k-mesh for the density of states): 34 s on 4 vCPUs (Intel Xeon)."]}}